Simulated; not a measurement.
{"formula": "ZnGa5Al2", "space_group": "P-1", "property": "relaxed structure and formation energy", "method": {"name": "r²SCAN", "program": "dft", "known_error": "On alloys and other crystals with few anions or none in our tests, it missed measured formation enthalpies by 0.05 eV per atom and volumes by 1.5% on average. Its competing phases and elements may have used any of our builds. Put on one zero, their energies agreed within 0.13 meV per atom in nine of ten, but about one magnetic run in fifty ended in another state."}, "notes": ["DFT took every step of the relaxation. No distortion of lower symmetry was looked for, except any that an order of spins or orbitals brings, so the crystal may be unstable against one.", "The hull is built from a list of measured and predicted phases of these elements, in the same method. Most of those were relaxed by a learned potential and then loosely by DFT, which in a few left the potential's cell as it was.", "The states at the Fermi level are averaged over about 0.1 eV.", "A label such as Ga1 counts that element's sites, in the structure's order.", "The formation energy is relative to hcp Zn, α-Ga and fcc Al.", "Our list of phases has no other structure of this formula, so none was compared."], "caution": "Some of these results are doubtful; see the notes after them.", "values": {"formation_energy_eV_per_atom": 0.117, "energy_above_hull_meV_per_atom": 117, "cohesive_energy_eV_per_atom": 2.74, "band_gap_eV": 0.0, "states_at_fermi_level_per_eV_per_atom": 0.33, "unenhanced_sommerfeld_coefficient_mJ_per_K2_per_mol_of_atoms": 0.78, "density_g_per_cm3": 5.8, "volume_Å3_per_atom": 16.75, "magnetic_order": "none", "dimensions_of_bonding": 3, "is_polar": false, "nearest_neighbours_Å": {"Ga–Al": 2.8, "Ga–Ga": 2.8, "Zn–Ga": 2.8}, "neighbours": {"Zn": "8 Ga (2 at 2.80, 4 at 2.81 and 2 at 2.97 Å) and 4 Al (2 at 2.90 and 2 at 2.96 Å) [cuboctahedron]", "Ga1 and Ga2": "8 Ga at 2.80 to 2.97 Å, 2 Al at 2.81 Å and 2 Zn at 2.80 to 2.81 Å [cuboctahedron]", "Ga3": "4 Al (2 at 2.80 and 2 at 2.81 Å), 2 Zn at 2.81 Å and 6 Ga (2 at 2.90, 2 at 2.96 and 2 at 2.97 Å) [cuboctahedron]", "Ga4": "6 Ga (2 at 2.80 and 4 at 2.81 Å), 4 Al (2 at 2.90 and 2 at 2.96 Å) and 2 Zn at 2.97 Å [cuboctahedron]", "Ga5": "4 Al (2 at 2.80 and 2 at 2.81 Å) and 8 Ga at 2.81 to 2.97 Å [cuboctahedron]", "Al1 and Al2": "8 Ga at 2.80 to 2.96 Å, 2 Zn at 2.90 to 2.96 Å and 2 Al at 2.97 Å [cuboctahedron]"}, "lowest_mixture_of_other_formulas": [{"formula": "Ga", "share_of_atoms": 0.625}, {"formula": "Al", "share_of_atoms": 0.25}, {"formula": "Zn", "share_of_atoms": 0.125}], "energy_above_that_mixture_meV_per_atom": 117, "lower_form_from_a_second_start": {"space_group": "P-1", "cell": {"a": 5.398, "b": 5.362, "c": 5.397, "alpha": 73.22, "beta": 72.61, "gamma": 73.23}, "sites": [["Zn", "1a", 0, 0, 0], ["Ga", "1b", 0, 0, 0.5], ["Ga", "1c", 0, 0.5, 0], ["Ga", "1d", 0.5, 0, 0], ["Ga", "1g", 0, 0.5, 0.5], ["Ga", "1h", 0.5, 0.5, 0.5], ["Al", "1e", 0.5, 0.5, 0], ["Al", "1f", 0.5, 0, 0.5]]}}, "structure": {"cell": {"a": 5.614, "b": 5.599, "c": 5.618, "alpha": 63.93, "beta": 62.23, "gamma": 63.84}, "sites": [["Zn", "1a", 0, 0, 0], ["Ga", "1b", 0, 0, 0.5], ["Ga", "1c", 0, 0.5, 0], ["Ga", "1d", 0.5, 0, 0], ["Ga", "1g", 0, 0.5, 0.5], ["Ga", "1h", 0.5, 0.5, 0.5], ["Al", "1e", 0.5, 0.5, 0], ["Al", "1f", 0.5, 0, 0.5]], "relaxed_in": "r²SCAN", "before_relaxation": {"source": "a calculated one from the Alexandria database", "space_group": "P-1", "cell": {"a": 5.436, "b": 5.544, "c": 5.654, "alpha": 63.06, "beta": 72.87, "gamma": 75.67}, "sites": [["Zn", "1a", 0, 0, 0], ["Ga", "1b", 0, 0, 0.5], ["Ga", "1c", 0, 0.5, 0], ["Ga", "1d", 0.5, 0, 0], ["Ga", "1g", 0, 0.5, 0.5], ["Ga", "1h", 0.5, 0.5, 0.5], ["Al", "1e", 0.5, 0.5, 0], ["Al", "1f", 0.5, 0, 0.5]]}}, "notes_on_the_results": {"notes": ["Started from a learned potential's guess instead, DFT relaxes the crystal into another form, with space group C2/m and 17.40 Å³ per atom, which is 5 meV per atom lower, and which the energy above the hull doesn't count.", "That form is given in the lower symmetry that it has within 0.03 Å.", "Neighbours in that form: Zn has 8 Ga (2 at 2.68, 4 at 2.70 and 2 at 3.21 Å) and 4 Al (2 at 3.20 and 2 at 3.21 Å) [distorted cuboctahedron]. Ga1 and Ga2 have 8 Ga (2 at 2.68 to 2.70 and 6 at 3.20 to 3.21 Å), 2 Zn at 2.68 to 2.70 Å and 2 Al at 2.70 Å [distorted cuboctahedron]. Ga3 has 4 Al (2 at 2.68 and 2 at 2.70 Å), 2 Zn at 2.70 Å and 6 Ga (2 at 3.20 and 4 at 3.21 Å) [distorted cuboctahedron]. Ga4 has 6 Ga (2 at 2.68 and 4 at 2.70 Å), 4 Al (2 at 3.20 and 2 at 3.21 Å) and 2 Zn at 3.21 Å [distorted cuboctahedron]. Ga5 has 4 Al (2 at 2.68 and 2 at 2.70 Å) and 8 Ga (2 at 2.70, 2 at 3.20 and 4 at 3.21 Å) [distorted cuboctahedron]. Al1 and Al2 have 8 Ga (6 at 2.68 to 2.70 and 2 at 3.20 to 3.21 Å), 2 Al at 3.21 Å and 2 Zn at 3.20 to 3.21 Å [distorted cuboctahedron].", "The other values and the later notes are of the crystal, and not of that form.", "No lower state came from starting with parallel or opposed spins."]}, "run_times": {"relaxation_and_ground_state": ["The learned potential PET-MAD, first guess at the structure, which DFT may not use (8 atoms): 17 s on 4 vCPUs (AMD EPYC).", "r²SCAN single point, 6 runs (8 atoms): from 10 s (252 k-points, light settings) to 16 s (80 k-points, spin-polarised) on 4 vCPUs (AMD EPYC), summing to 72 s.", "r²SCAN single point, 9 runs: from 7 s (8 atoms, 252 k-points, spin-polarised, light settings) to 13 s (16 atoms, 126 k-points, spin-polarised, light settings) on 16 vCPUs (AMD EPYC), summing to 91 s.", "r²SCAN relaxation, 8 runs (8 atoms): from 6 s (5×5×5 k-mesh, 2 steps) to 48 s (9×9×9 k-mesh, 12 steps) on 16 vCPUs (AMD EPYC), summing to 3.3 min.", "r²SCAN single point with band energies (8 atoms, 7×7×7 k-mesh, bands at 826 k-points): 14 s on 16 vCPUs (AMD EPYC).", "Together these used 87 vCPU-minutes."]}}